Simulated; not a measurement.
{"formula": "CrTiVS4", "space_group": "Cm", "property": "orbital make-up of the electronic states", "method": {"name": "r²SCAN, with Löwdin's projections of the states", "program": "our DFT code", "known_error": "In our tests on 61 crystals, our DFT code and VASP agreed within 0.05 eV on a centre and 1 point on a share nine times in ten, but another choice of orbitals often changes a share by 10 to 60% of itself, and typically moves a centre by 0.1 eV, or by 0.3 for an early metal's d and 0.7 for a metal's p."}, "notes": ["Our DFT code projects the states on free atoms' orbitals, made orthogonal by Löwdin's method, and our own script averages over energy, so counts and shares are approximate.", "A shell's centre is the mean energy of the middle 80% of its filled states, over all its element's atoms, and its marks are the means around their 10% and 90% points. Its count includes its share of the bonds, so a formally empty shell has one too.", "Energies are from the valence-band top, and states are counted down to −17 eV. A shell may have gaps between its marks, so its centre is a mean and needn't be a level. Weight in a distant band can pull a mark far out, and the centre too.", "The shares of the highest filled and the lowest empty state are means over any states that are degenerate with them. Those within 0.3 eV can differ, since a flatter band nearby can outweigh that state.", "The rest of the states lies in shells that aren't named, such as most elements' outer s, or in no orbital, as between the atoms. Most metals' empty p shells aren't projected on, so their neighbours' counts and shares take in part of that weight.", "The remaining notes are on the crystal's structure and ground state.", "r²SCAN can choose the wrong magnetic order, or give one to a crystal that really has none."], "caution": "The crystal's structure or ground state is in some doubt; see the notes after the results.", "values": {"filled_shells": {"Cr 3d": {"electrons_per_atom": 4.8, "centre_eV": -3.2, "lower_mark_eV": -6.4, "upper_mark_eV": -1.5}, "Ti 3d": {"electrons_per_atom": 2.7, "centre_eV": -3.09, "lower_mark_eV": null, "upper_mark_eV": -0.3}, "V 3d": {"electrons_per_atom": 3.8, "centre_eV": -1.94, "lower_mark_eV": -5.6, "upper_mark_eV": -0.4}, "S 3p": {"electrons_per_atom": 4.7, "centre_eV": -4.32, "lower_mark_eV": -6.2, "upper_mark_eV": -2.4}}, "shares_within_0.3_eV_of_the_valence_band_top_percent": {"Ti 3d": 44, "V 3d": 34, "S 3p": 10, "Cr 3d": 9, "the rest": 3}, "shares_within_0.3_eV_of_the_conduction_band_bottom_percent": {"Ti 3d": 51, "Cr 3d": 20, "V 3d": 13, "S 3p": 11, "the rest": 5}, "shares_of_the_highest_filled_state_percent": {"Ti 3d": 63, "V 3d": 12, "S 3p": 12, "Cr 3d": 10, "the rest": 3}, "shares_of_the_lowest_empty_state_percent": {"Ti 3d": 36, "V 3d": 31, "Cr 3d": 16, "S 3p": 11, "the rest": 6}}, "structure": {"cell": {"a": 12.808, "b": 3.474, "c": 6.031, "beta": 117.1}, "sites": [["Cr", "2a", 0, 0, 0], ["Ti", "2a", 0.4828, 0, 0.4402], ["V", "2a", 0.7367, 0, 0.7228], ["S", "2a", 0.1089, 0, 0.7526], ["S", "2a", 0.3775, 0, 0.7042], ["S", "2a", 0.6203, 0, 0.2635], ["S", "2a", 0.8637, 0, 0.1682]], "relaxed_in": "r²SCAN", "starting_structure": "a calculated one from the Open Quantum Materials Database"}, "ground_state": {"method": "r²SCAN", "program": "our DFT code", "energy_above_hull_meV_per_atom": 32, "magnetic_order": "antiferromagnetic"}, "notes_on_the_results": {"notes": ["Part of Ti 3d lies far down, among the s bands, which pull its lower mark down to −8.1 eV, so that isn't given as a value.", "The remaining notes are on the crystal's structure and ground state.", "Calculated moments can open a gap as narrow as this crystal's in one that is really a metal, as r²SCAN's do in TaSe₂, though a real gap may also be wider."]}, "run_times": {"this_property": ["Our DFT code, r²SCAN single point with density of states (14 atoms, 135 k-points, 720-point k-mesh for the density of states, spin-polarised): 2.0 min on 16 vCPUs (AMD EPYC)."]}}